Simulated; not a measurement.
{"formula": "NaScP2S6", "space_group": "Fdd2", "property": "dielectric response", "method": {"name": "r²SCAN perturbation theory, at 0 K", "program": "dft", "known_error": "In our tests against measurements, in r²SCAN, electronic permittivities under 5, in transition metals' compounds, were typically 10% off (4 crystals), and static ones under 20 were 4% off (85, mostly measured at room temperature)."}, "notes": ["The indices and the reflectance, at normal incidence, hold well below the gap and above the vibrations, and the polarisability is by Clausius and Mossotti's relation. A single permittivity is a mean over directions, and the single index and the reflectance follow from the mean electronic permittivity. The principal indices are listed lowest first, and the birefringence is their spread.", "Tensors have x along a and y in the plane of a and b, and a Born tensor is that of the atom at its site's listed position, with a row for each direction of the field. An element's sites are numbered in the structure's order.", "The listed frequencies are harmonic, at Γ and transverse, with each degenerate set given once. Stability away from Γ wasn't calculated.", "The static permittivity is for a cell that keeps its shape, so it leaves out any part from a piezoelectric strain.", "The remaining notes are on the crystal's structure and ground state.", "The gap in r²SCAN is typically 20 to 30% too narrow, by our tests."], "caution": "Some of these results are doubtful; see the notes after them.", "structure": {"cell": {"a": 8.277, "b": 11.262, "c": 21.775}, "sites": [["Na", "8a", 0, 0, 0], ["Sc", "8a", 0, 0, 0.3351], ["P", "16b", 0.1093, 0.4421, 0.6731], ["S", "16b", -0.0024, 0.2712, 0.8489], ["S", "16b", 0.0259, 0.2356, 0.5026], ["S", "16b", 0.0258, 0.2733, 0.667]], "relaxed_in": "r²SCAN", "starting_structure": "a calculated one from the Open Quantum Materials Database"}, "values": {"static_permittivity": 7.1, "electronic_permittivity": 4.24, "ionic_permittivity": 2.86, "refractive_index": 2.06, "principal_refractive_indices": [1.914, 2.039, 2.212], "birefringence": 0.298, "reflectance_below_the_gap": 0.12, "electronic_polarisability_Å3_per_formula_unit": 31.4, "static_permittivity_tensor": [[5.49, 0, 0], [0, 7.04, 0], [0, 0, 8.76]], "electronic_permittivity_tensor": [[3.67, 0, 0], [0, 4.16, 0], [0, 0, 4.89]], "born_charges_e": [{"site": "Na", "mean": 1.19, "tensor": [[1.14, -0.39, 0], [-0.41, 1.17, 0], [0, 0, 1.25]]}, {"site": "Sc", "mean": 3.24, "tensor": [[2.45, 1.24, 0], [0.99, 3.13, 0], [0, 0, 4.15]]}, {"site": "P", "mean": 2.08, "tensor": [[1.25, -0.3, -0.63], [-0.13, 2.02, 1.03], [0.38, 0.86, 2.99]]}, {"site": "S1", "mean": -1.36, "tensor": [[-0.94, -0.45, 0.67], [-0.41, -1.47, 0.35], [0.5, 0.33, -1.67]]}, {"site": "S2", "mean": -1.5, "tensor": [[-1.02, 0.03, -0.05], [-0.08, -0.88, -0.39], [-0.11, -0.45, -2.62]]}, {"site": "S3", "mean": -1.43, "tensor": [[-1.08, 0.32, 0.66], [0.23, -1.81, -0.57], [0.51, -0.51, -1.4]]}], "infrared_active_frequencies_cm-1": [51, 56, 69, 73, 95, 100, 104, 108, 119, 127, 133, 146, 146, 151, 162, 173, 178, 186, 188, 217, 219, 227, 231, 235, 253, 266, 279, 290, 292, 296, 303, 318, 319, 383, 446, 448, 553, 573, 578, 580, 588, 598, 599], "permittivity_that_each_adds": [0.02, 0.0, 0.01, 0.02, 0.06, 0.0, 0.01, 0.0, 0.03, 0.13, 0.14, 0.12, 0.06, 0.08, 0.24, 0.04, 0.09, 0.0, 0.08, 0.0, 0.01, 0.05, 0.26, 0.01, 0.03, 0.05, 0.26, 0.11, 0.41, 0.11, 0.0, 0.1, 0.0, 0.03, 0.02, 0.02, 0.05, 0.04, 0.0, 0.09, 0.04, 0.01, 0.02], "other_optical_frequencies_cm-1": [97, 112, 122, 158, 172, 189, 197, 261, 278, 329, 386, 560, 592, 615], "highest_polar_longitudinal_frequency_cm-1": 613}, "ground_state": {"method": "r²SCAN", "program": "dft", "energy_above_hull_meV_per_atom": 0, "magnetic_order": "none"}, "notes_on_the_results": {"notes": ["The k-mesh may be coarse for the vibrations. It wasn't refined further, since a small error in their forces would change the static permittivity by under 4%.", "Of the 2.86 that the ions add to the mean permittivity, 0.41 comes from the vibration at 292 cm⁻¹ (kinetic energy 68% S and 27% Sc), 0.26 from that at 279 cm⁻¹ (58% S and 37% Sc) and 0.26 from that at 231 cm⁻¹ (74% S and 19% Sc). The lowest vibration that adds 0.1 or more is at 127 cm⁻¹ (54% Na and 41% S), and adds 0.13. The polar vibrations' mean frequency, weighted by what each adds and taken over inverse squares, is 196 cm⁻¹. That leaves out those under 95 cm⁻¹, which together add only 0.06.", "The lowest optical vibration's kinetic energy is 74% S and 19% P, and the highest one's 62% P and 38% S."]}, "run_times": {"this_property": ["r²SCAN DFPT Γ-point phonons, permittivity and Born charges with their ground state (20 atoms, 24 k-points, further k-points of its own for the field's response): 56 s on 16 vCPUs (AMD EPYC)."]}}